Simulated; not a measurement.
{"material": "amorphous Hf₄₉La₃₃Mg₁₈ oxide", "family": "amorphous high-κ oxides", "design": {"base": "Hf", "second": "Mg", "second_percent": 18, "third": "La", "third_percent": 33, "fourth": null, "fourth_percent": 0, "nitrogen": 0}, "nominal_atomic_percent": {"Hf": 18.46, "La": 12.43, "Mg": 6.78, "O": 62.34}, "method": "One cell of this glass, which learned potentials quenched from the melt and DFT then relaxed. One cell's values scatter about the glass's. Springs kept the hot anions from pairing. So fast a quench leaves more disorder than a real glass has, and the composition may really crystallise or unmix. VASP then calculated the cells in r²SCAN+rVV10 at one k-point, without spin. A cell counts as relaxed if no force is over 0.15 eV/Å. A learned potential proposes how the ions follow a strain or a field, and directions in which it slides are pinned. That can leave one cell's modulus a fifth too high. The moduli are Voigt's averages, an upper bound. Neighbours are counted within 1.32 times the cation's usual distance to its three nearest anions, and their means are over the cations. The mean bond length averages each kind of bond's median. The formation energy is from the elements' crystals and molecules, whose runs had their own cutoff and k-meshes, with no correction. The electrons' responses are plain r²SCAN's. The spectrum is of independent electrons on a finer mesh, with the empty bands raised by HSE06's shift. Tauc's line is fitted where α is 30,000 to 200,000 per cm, and no gap is given where it ends well below the cells' lowest transitions. The index is at 633 nm, from ε∞ in a finite field, with that spectrum's dispersion.", "check_against_measurements": {"summary": "Against measurements on dense films and bulk glasses of oxides and oxynitrides, this method's mean error, and its root-mean-square error in a change, were: density 1% low and 5% (45 cases); Young's modulus 18% low and 21% (29 cases); index 1% high and 3% (34 cases); dielectric constant κ 3% low and 37% (76 cases); Tauc gap 13% low and 23% (31 cases, and 1 with no value). Over amorphous materials of all sorts, they were 1% high and 2% for 50 bond lengths, and 1% high and 13% for 53 coordination numbers. No formation energy or thermal conductivity was compared.", "properties": {"density": {"bar": "met", "least_change_taken_as_resolved": "12%"}, "Young's modulus": {"bar": "missed, with an error in a change of 21% (23% among films), against a bar of 11% and 64% for predicting no change", "least_change_taken_as_resolved": "26%"}, "refractive index": {"bar": "missed, with an error in a change of 4.1% among films, against a bar of 3.5% and 19% for predicting no change", "least_change_taken_as_resolved": "7%"}, "dielectric constant κ": {"bar": "missed, with an error in a change of 37% (45% among films), against a bar of 15% and 90% for predicting no change", "least_change_taken_as_resolved": "57%"}, "Tauc gap": {"bar": "missed, with an error in a change of 23%, against a bar of 9% and 39% for predicting no change", "least_change_taken_as_resolved": "26%"}, "mean bond length": {"bar": "missed, with an error in a change of 2.7% among films, against a bar of 2% and 22% for predicting no change", "least_change_taken_as_resolved": "4%"}, "mean coordination number": {"bar": "missed, with an error in a change of 13% (15% among films), against a bar of 10% and 69% for predicting no change", "least_change_taken_as_resolved": "17%"}}}, "known_limit": "In the comparison with measurements, five of nine films with much La or Zr had a calculated κ of 1.6 to 1.8 times the measured one, though two of LaLuO₃ had a third too little. So a rise in κ that comes from adding either may not be real.", "atoms_in_the_cell": {"Hf": 18, "La": 12, "Mg": 6, "O": 60}, "density_g_per_cm3": 7.465, "youngs_modulus_gpa": 103.629, "mean_coordination": 6.167, "mean_bond_length_angstrom": 2.227, "formation_energy_ev_per_atom": -3.638, "static_dielectric_constant": 19.701, "refractive_index": 2.025, "tauc_gap_ev": 5.497, "bulk_modulus_gpa": 109.636, "shear_modulus_gpa": 38.596, "electronic_dielectric_constant": 3.986, "hse06_gap_between_levels_at_gamma_ev": 5.165, "failures": [], "structure_from_the_learned_potential": {"cubic_cell_side_angstrom": 11.02, "positions_angstrom": {"Hf": [[8.381, 2.309, 2.002], [6.823, 9.712, 3.317], [9.574, 4.162, 10.122], [4.122, 6.496, 10.882], [5.648, 1.376, 9.764], [10.906, 9.498, 10.283], [6.85, 5.666, 9.122], [5.144, 3.237, 3.758], [2.822, 7.501, 7.152], [1.974, 0.217, 8.69], [0.665, 3.253, 7.77], [5.666, 1.078, 6.553], [4.208, 4.216, 7.574], [4.63, 9.326, 5.27], [10.295, 6.712, 4.337], [2.457, 4.766, 4.819], [10.67, 10.177, 2.843], [7.697, 10.665, 0.553]], "La": [[4.686, 9.245, 9.33], [9.028, 0.915, 8.514], [8.672, 0.808, 5.107], [0.121, 9.449, 6.271], [2.239, 1.225, 4.705], [7.518, 8.49, 6.772], [6.706, 6.198, 3.061], [2.439, 8.275, 2.763], [9.017, 7.238, 0.501], [7.763, 3.971, 6.247], [3.394, 0.599, 1.213], [0.981, 4.353, 1.795]], "Mg": [[10.644, 3.444, 4.94], [5.933, 4.113, 0.542], [10.23, 6.69, 7.788], [3.154, 3.524, 10.519], [0.146, 1.594, 0.295], [1.163, 6.12, 9.84]], "O": [[6.292, 4.776, 4.599], [1.301, 3.204, 3.873], [10.782, 8.856, 1.195], [7.351, 8.883, 1.551], [2.885, 8.391, 5.137], [1.164, 6.007, 3.711], [4.698, 9.636, 3.23], [0.907, 7.278, 6.87], [5.29, 5.82, 1.308], [1.254, 10.993, 10.675], [4.773, 2.505, 0.152], [3.98, 0.072, 5.943], [6.42, 8.07, 4.524], [6.339, 2.137, 4.963], [7.795, 5.135, 10.971], [9.869, 3.134, 0.907], [3.841, 3.247, 5.668], [11.009, 0.234, 4.595], [8.31, 6.884, 8.45], [4.956, 4.739, 9.763], [2.461, 5.312, 0.198], [3.4, 5.729, 6.378], [9.554, 5.052, 5.142], [7.59, 1.531, 10.612], [9.704, 0.494, 1.391], [3.718, 0.511, 9.665], [7.246, 0.559, 2.388], [10.093, 2.463, 6.63], [7.572, 1.687, 7.04], [6.69, 3.413, 2.223], [1.664, 1.486, 7.231], [5.845, 7.304, 9.891], [10.622, 5.587, 0.18], [1.874, 2.488, 0.701], [8.907, 9.801, 10.198], [4.922, 8.355, 7.043], [5.767, 10.694, 11.011], [3.473, 8.258, 0.575], [10.861, 4.977, 8.681], [6.508, 10.48, 5.363], [3.016, 6.894, 9.05], [3.936, 1.721, 3.142], [0.03, 10.539, 8.49], [1.738, 10.544, 2.631], [1.025, 4.278, 6.166], [9.526, 7.648, 5.986], [2.517, 9.502, 7.963], [9.23, 2.641, 3.69], [5.111, 2.414, 8.032], [8.822, 9.838, 3.754], [8.145, 4.002, 8.699], [6.094, 10.907, 8.273], [9.101, 6.632, 2.766], [0.259, 8.544, 3.914], [10.666, 2.425, 9.514], [10.988, 7.722, 9.516], [9.005, 10.24, 6.83], [6.006, 5.182, 7.369], [2.531, 3.744, 8.651], [3.739, 4.666, 3.31]]}}, "structure_relaxed_by_dft": {"cubic_cell_side_angstrom": 11.001, "positions_angstrom": {"Hf": [[8.357, 2.309, 1.991], [6.812, 9.674, 3.304], [9.559, 4.148, 10.116], [4.12, 6.498, 10.862], [5.644, 1.388, 9.749], [10.92, 9.485, 10.263], [6.835, 5.652, 9.114], [5.118, 3.227, 3.753], [2.822, 7.491, 7.134], [1.972, 0.239, 8.676], [0.65, 3.25, 7.743], [5.659, 1.057, 6.541], [4.201, 4.218, 7.566], [4.622, 9.294, 5.242], [10.288, 6.707, 4.339], [2.452, 4.747, 4.816], [10.651, 10.159, 2.838], [7.684, 10.648, 0.559]], "La": [[4.667, 9.24, 9.314], [9.004, 0.918, 8.509], [8.649, 0.806, 5.078], [0.12, 9.435, 6.262], [2.229, 1.213, 4.697], [7.497, 8.485, 6.776], [6.743, 6.146, 3.053], [2.406, 8.259, 2.745], [9.026, 7.24, 0.478], [7.741, 3.953, 6.245], [3.411, 0.574, 1.209], [1.008, 4.338, 1.797]], "Mg": [[10.606, 3.44, 4.933], [5.926, 4.12, 0.55], [10.212, 6.678, 7.776], [3.151, 3.525, 10.503], [0.158, 1.59, 0.299], [1.162, 6.101, 9.818]], "O": [[6.239, 4.766, 4.607], [1.281, 3.191, 3.879], [10.817, 8.829, 1.201], [7.356, 8.863, 1.537], [2.863, 8.38, 5.128], [1.16, 6.001, 3.696], [4.688, 9.604, 3.204], [0.902, 7.261, 6.855], [5.288, 5.833, 1.312], [1.279, 10.977, 10.665], [4.776, 2.515, 0.15], [3.971, 0.061, 5.933], [6.405, 8.039, 4.515], [6.315, 2.131, 4.96], [7.783, 5.124, 10.968], [9.861, 3.122, 0.913], [3.815, 3.243, 5.647], [10.992, 0.236, 4.584], [8.302, 6.87, 8.459], [4.944, 4.738, 9.747], [2.466, 5.313, 0.199], [3.394, 5.716, 6.37], [9.508, 5.049, 5.123], [7.585, 1.542, 10.618], [9.689, 0.489, 1.405], [3.722, 0.544, 9.625], [7.242, 0.551, 2.398], [10.064, 2.462, 6.623], [7.567, 1.676, 7.01], [6.666, 3.418, 2.231], [1.654, 1.486, 7.196], [5.831, 7.304, 9.864], [10.621, 5.565, 0.174], [1.883, 2.485, 0.696], [8.917, 9.792, 10.208], [4.895, 8.342, 7.029], [5.749, 10.69, 10.994], [3.46, 8.269, 0.552], [10.828, 4.965, 8.659], [6.494, 10.451, 5.35], [3.02, 6.878, 9.028], [3.94, 1.691, 3.139], [0.028, 10.537, 8.488], [1.733, 10.526, 2.63], [0.999, 4.305, 6.153], [9.497, 7.637, 5.983], [2.495, 9.491, 7.967], [9.189, 2.65, 3.686], [5.125, 2.422, 8.005], [8.81, 9.81, 3.744], [8.115, 3.981, 8.696], [6.125, 10.893, 8.269], [9.113, 6.641, 2.752], [0.254, 8.53, 3.92], [10.658, 2.416, 9.496], [10.965, 7.7, 9.511], [8.989, 10.224, 6.831], [5.996, 5.183, 7.357], [2.523, 3.73, 8.634], [3.683, 4.616, 3.256]]}}, "run_times": ["melt and quench on the learned potential PET-MAD-S 1.6 (with VASP's single points, to correct its pressure), 6 runs (96 to 98 atoms): 4,701 to 8,147 s each on 4 vCPUs (AMD EPYC, Intel Xeon).", "r²SCAN+rVV10 relaxation in VASP, 6 runs (96 to 98 atoms): 479 to 1,864 s each on 16 vCPUs (AMD EPYC, Intel Xeon).", "r²SCAN response to a field in VASP, 4 runs (96 to 98 atoms): 1,719 to 2,747 s each on 16 vCPUs (AMD EPYC, Intel Xeon).", "r²SCAN+rVV10 force constants in VASP, 4 runs (96 to 98 atoms): 1,015 to 1,604 s each on 16 vCPUs (AMD EPYC).", "r²SCAN+rVV10 elastic constants in VASP, 5 runs (96 to 98 atoms): 1,230 to 3,089 s each on 16 vCPUs (AMD EPYC, Intel Xeon).", "HSE06 levels in VASP, 4 runs (96 to 98 atoms): 264 to 517 s each on 16 vCPUs (AMD EPYC, Intel Xeon).", "r²SCAN optical spectrum in VASP, 4 runs (96 to 98 atoms): 852 to 1,436 s each on 16 vCPUs (AMD EPYC, Intel Xeon).", "r²SCAN+rVV10 elastic constants in VASP, with no result: 1,651 s on 16 vCPUs (AMD EPYC)."]}